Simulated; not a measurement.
{"formula": "Sr16Fe16O43", "space_group": "P-1", "property": "magnetic ground state among collinear orders", "method": {"name": "r²SCAN+U (U = 2.5 eV on Fe)", "program": "dft", "known_error": "On oxides and halides with a U in our tests, it told rightly whether a magnet has a net moment or is an antiferromagnet in 158 of 184, missed measured ordered moments by 0.3 μB on average, and gave an order to 10 of 11 that really have none. Its competing phases and elements may have used any of our builds. Put on one zero, their energies agreed within 0.13 meV per atom in nine of ten, but about one magnetic run in fifty ended in another state."}, "notes": ["The moments are spins alone, and a site's is that within a sphere whose radius is about 0.4 of its atom's shortest bond.", "A label such as Fe1 counts that element's sites, in the structure's order.", "The polarisation is averaged over about 0.1 eV.", "Moments that are too large can reverse the polarisation's sign, as they do in iron."], "caution": "Some of these results are doubtful; see the notes after them.", "values": {"magnetic_order": "ferrimagnetic", "kind_of_order_is_decided_in_this_method": true, "net_moment_μB_per_formula_unit": 16.45, "magnetisation_T": 0.2, "site_moments_μB": {"Fe1": 3.58, "Fe2": 3.58, "Fe3": 3.51, "Fe4": 3.28, "Fe5": 3.26, "Fe6": -3.61, "Fe7": -3.82, "Fe8": -3.82, "O1": 0.07, "O5": 0.03, "O8": 0.08, "O9": 0.08, "O10": 0.11, "O11": 0.03, "O12": 0.11, "O14": 0.09, "O17": 0.04, "O18": 0.04, "O19": 0.1, "O20": 0.04, "O24": 0.12}, "spin_polarisation_at_fermi_level_percent": 28, "list_of_orders": [{"order": "the ground state's order (spins opposed in all of the Fe1–Fe6 pairs at 3.75 Å, all of the Fe2–Fe7 pairs at 3.75 Å, all of the Fe5–Fe7 pairs at 3.76 Å, all of the Fe4–Fe8 pairs at 3.76 Å and all of the Fe3–Fe8 pairs at 3.85 Å)", "energy_meV_per_magnetic_atom": -99}, {"order": "spins opposed in all of the Fe1–Fe6 pairs at 3.75 Å, all of the Fe2–Fe7 pairs at 3.75 Å, all of the Fe5–Fe7 pairs at 3.76 Å, all of the Fe4–Fe8 pairs at 3.76 Å and none of the Fe3–Fe8 pairs at 3.85 Å", "energy_meV_per_magnetic_atom": -84}, {"order": "spins opposed in half of the Fe1–Fe6 pairs at 3.75 Å, all of the Fe2–Fe7 pairs at 3.75 Å, all of the Fe5–Fe7 pairs at 3.76 Å, all of the Fe4–Fe8 pairs at 3.76 Å and half of the Fe3–Fe8 pairs at 3.85 Å", "energy_meV_per_magnetic_atom": -84}, {"order": "parallel spins", "energy_meV_per_magnetic_atom": 0}]}, "structure": {"cell": {"a": 5.495, "b": 5.515, "c": 35.896, "alpha": 86.66, "beta": 86.51, "gamma": 60.3}, "sites": [["Sr", "1a", 0, 0, 0], ["Sr", "1h", 0.5, 0.5, 0.5], ["Sr", "2i", 0.0621, 0.0404, 0.8121], ["Sr", "2i", 0.1015, 0.1413, 0.6239], ["Sr", "2i", 0.2006, 0.1697, 0.4358], ["Sr", "2i", 0.2442, 0.2575, 0.2485], ["Sr", "2i", 0.322, 0.3096, 0.0591], ["Sr", "2i", 0.3649, 0.3658, 0.8755], ["Sr", "2i", 0.4284, 0.4474, 0.687], ["Fe", "2i", 0.0367, 0.0013, 0.9093], ["Fe", "2i", 0.0629, 0.1076, 0.7222], ["Fe", "2i", 0.166, 0.1351, 0.5339], ["Fe", "2i", 0.2043, 0.2225, 0.3458], ["Fe", "2i", 0.3009, 0.2644, 0.1584], ["Fe", "2i", 0.3396, 0.345, 0.9678], ["Fe", "2i", 0.4023, 0.3959, 0.7804], ["Fe", "2i", 0.456, 0.4777, 0.5929], ["O", "1b", 0, 0, 0.5], ["O", "1c", 0, 0.5, 0], ["O", "1d", 0.5, 0, 0], ["O", "1e", 0.5, 0.5, 0], ["O", "1f", 0.5, 0, 0.5], ["O", "2i", 0.0429, 0.5338, 0.8141], ["O", "2i", 0.0854, 0.5341, 0.3119], ["O", "2i", 0.0679, 0.0526, 0.3137], ["O", "2i", 0.1216, 0.1395, 0.127], ["O", "2i", 0.1104, 0.6145, 0.6223], ["O", "2i", 0.1542, 0.2221, 0.9338], ["O", "2i", 0.18, 0.6935, 0.9404], ["O", "2i", 0.1892, 0.6666, 0.4387], ["O", "2i", 0.2404, 0.7277, 0.2455], ["O", "2i", 0.2503, 0.7524, 0.7502], ["O", "2i", 0.2799, 0.3667, 0.5546], ["O", "2i", 0.3063, 0.2154, 0.7406], ["O", "2i", 0.3299, 0.7913, 0.0671], ["O", "2i", 0.3205, 0.8319, 0.5665], ["O", "2i", 0.3794, 0.8761, 0.8757], ["O", "2i", 0.3937, 0.8757, 0.3731], ["O", "2i", 0.4277, 0.3335, 0.3668], ["O", "2i", 0.4244, 0.4835, 0.1777], ["O", "2i", 0.4561, 0.9531, 0.1909]], "relaxed_in": "r²SCAN+U (U = 2.5 eV on Fe)", "starting_structure": "a calculated one from the Materials Project"}, "ground_state": {"method": "r²SCAN+U", "program": "dft", "energy_above_hull_meV_per_atom": 41}, "notes_on_the_results": {"notes": ["By their coarse meshes of k-points, the list's energies can be several meV off.", "Spins are opposed in all of the Fe2–Fe7 pairs at 3.72 Å and in all of the Fe1–Fe6 pairs at 3.72 Å. The pairs that O bridges at over 140° are Fe–O–Fe at 3.72 to 3.97 Å (150 to 180°), 70% opposed.", "This is the lowest state found from 57 collinear starts. The list's distances and energies, per Fe, are from rougher runs with fewer k-points, on the structure relaxed from parallel spins. With the two compared states relaxed and with the full k-points, this state lies 121 meV per Fe below parallel spins. The list leaves out further states, from −83 up.", "The electrons with a U may settle in several states, and this is the lowest that a search found in this cell.", "The ground state's Fermi level lies about 1.0 eV below a gap of about 0.4 eV, with 6 holes between them for every 75 atoms.", "The crystal comes out as a metal with its U, which suits insulators: a U favours moments, and an order of charges or orbitals that would open a gap can be missed."]}}